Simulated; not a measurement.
{"formula": "Pd6GeBi2", "space_group": "Immm", "property": "electric field gradients and quadrupole couplings", "method": {"name": "r²SCAN", "program": "our DFT code", "known_error": "In our tests on 74 crystals, 83 quadrupole couplings of various elements lay typically 10% from the measured ones, and within 25% four times in five, though small ones can be far off."}, "notes": ["The gradients are for atoms at rest. Vzz is the tensor's principal value of largest size. A coupling is the size of eQVzz/h, for the isotope's tabulated quadrupole moment Q (Stone, IAEA, INDC(NDS)-0833, 2021, and for Bi arXiv:2503.19488). A site's number counts its element's sites in the structure's order. The gradients are calculated with harder PAW data than usual, which can change the gradients at elements other than Bi by about a tenth.", "Spin–orbit coupling is left out, which can move the gradients at and beside Bi. In our tests it moved some heavy elements' by next to nothing, and Bi's in Bi₂Se₃ by over half."], "caution": "Some of these results are doubtful; see the notes after them.", "structure": {"cell": {"a": 3.891, "b": 7.283, "c": 12.202}, "sites": [["Pd", "4g", 0, 0.2058, 0], ["Pd", "8l", 0, 0.2851, 0.3357], ["Ge", "2b", 0, 0.5, 0.5], ["Bi", "4j", 0.5, 0, 0.3498]], "relaxed_in": "r²SCAN", "starting_structure": "a calculated one from the Alexandria database"}, "values": {"sites": {"Pd1": {"Vzz_1e21_V_per_m2": 4.12, "asymmetry": 0.06, "isotope": "105Pd", "quadrupole_coupling_size_MHz": 65.8, "highest_NQR_line_MHz": 19.7}, "Pd2": {"Vzz_1e21_V_per_m2": 3.86, "asymmetry": 0.03, "isotope": "105Pd", "quadrupole_coupling_size_MHz": 61.6, "highest_NQR_line_MHz": 18.5}, "Ge": {"Vzz_1e21_V_per_m2": 3.73, "asymmetry": 0.98, "isotope": "73Ge", "quadrupole_coupling_size_MHz": 17.7, "highest_NQR_line_MHz": 2.7}, "Bi": {"Vzz_1e21_V_per_m2": -27.1, "asymmetry": 0.95, "Vzz_axis": "along b", "isotope": "209Bi", "quadrupole_coupling_size_MHz": 277, "highest_NQR_line_MHz": 42.6}}}, "ground_state": {"method": "r²SCAN", "program": "our DFT code", "energy_above_hull_meV_per_atom": 90, "magnetic_order": "none"}, "notes_on_the_results": {"notes": ["By Löwdin's projections, Bi's p orbital along the axis of Vzz holds 1.16 electrons, and the two across it 1.02 each on average. These counts move charge from anions to cations, so they compare only between sites with like neighbours, and to about 0.03 electron. In our tests an imbalance of under 0.2 electron followed the gradient poorly.", "The gradient at Pd1 and Pd2 is what is left of large parts that cancel. In our repeats of gradients over 0.3 × 10²¹ V/m² that passed our other checks, our DFT code's and VASP's sizes differed by over a quarter at 3 of 36 sites of Pd and 12 of 55 of Pt.", "At Pd1, Pd2 and Ge, a coarser mesh of k-points may change the gradient by up to a quarter, or by 0.04 × 10²¹ V/m² where it is small.", "Where the asymmetry is near 1, Vzz's sign and axis say little."]}, "run_times": {"this_property": ["Our DFT code, r²SCAN single point with electric field gradients, 2 runs (9 atoms, 800 eV cutoff): 34 s (1,080 k-points) and 63 s (2,304 k-points) on 16 vCPUs (AMD EPYC).", "Our DFT code, r²SCAN single point (9 atoms, 540 k-points): 54 s on 4 vCPUs (Intel Xeon).", "Together these used 29 vCPU-minutes."]}}